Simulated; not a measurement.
{"material": "amorphous Ti₀.₉Mg₀.₁O₁.₉ on InP", "family": "amorphous insulators on silicon, germanium and other cubic channels", "design": {"channel": "InP", "host": "Ti", "guest": "Mg", "share": 0.1, "nitrogen": 0}, "what": "one periodic stack of amorphous Ti₀.₉Mg₀.₁O₁.₉ and InP(001), with two interfaces", "formula": "In48Mg5Ti45O107P40", "method": "A stack is periodic, with two abrupt interfaces on InP(001), and has no native oxide, interlayer, hydrogen or fixed charge. Both of the channel's faces end in In. The insulator has just enough extra anions to take the electrons of the faces' cut bonds. The insulator was melted and quenched between the faces by the learned potential PET-MAD, with every mass set to 25 u, under restraints that keep the channel whole, its back bonds free of anions, the anions apart and the film unpolarised. Then r²SCAN relaxed it for up to about eight steps at one k-point, with the channel's inner planes held, and lined up the two sides by the potentials at their atoms. The insulator's edges are medians over 6 cells of the glass alone, which PET-MAD quenched and r²SCAN relaxed. They are from PBE0 with 1/ε∞ of exact exchange, in one snapshot of PET-MAD's zero-point and 300 K vibrations. The channel's edges are HSE06's at r²SCAN's lattice, with the valence edge raised as spin–orbit coupling raises r²SCAN's. The code is our DFT code, but for the channel's lattice and spin–orbit shift and the glass's ε∞, which are VASP's.", "check_against_measurements": {"summary": "This method failed its check, against internal photoemission from one group on 12 channels and photoemission from seven groups on silicon. Between channels, a change in the insulator's conduction edge over the channel's valence edge was 0.68 eV off (root mean square), where 0.5 was allowed and predicting no change gives 0.70. A change of insulator was 0.69 eV off for electrons, against 0.64, and 0.87 for holes, against 0.92. Without silica, both were about twice as far off as predicting no change. Against internal photoemission, the conduction edges of insulators other than silica lay 0.5 eV too low on silicon, on average, and 0.5 eV too high on germanium. Barriers for holes were 0.7 eV too high on average, and Al₂O₃'s and HfO₂'s on silicon 0.9 to 2.3 eV too high. Nine of the alloy channels weren't compared, SiGe among them. The channel's gap, which the barrier for electrons subtracts, is unchecked, as are the density, the permittivity and the bonds.", "properties": {}}, "caveats": ["The potential feels no long-range field, and it sets where the ions near the interface end up, and so the interface's dipole. Melting eight pairs again in r²SCAN moved their mean barriers by up to 0.7 eV, and the standard errors leave that out.", "A stack has a gap if r²SCAN gives it over 0.3 eV at its one k-point. The others are averaged in, and the mean is unsound if they are the majority.", "By our own rule, a cell is partly crystallised if its cations' strongest Bragg peak is over half a perfect crystal's. Glassy ones have 0.15 to 0.4 of it, and some lie between.", "The hybrid's gaps of these glasses can miss those of real films by about 2 eV either way. Silica's is 9.9 eV against a measured 8.9 (Afanas'ev and Stesmans, 2000)."], "this_stack": {"electron_barrier_ev": 1.224, "hole_barrier_ev": 2.096, "r2scan_gap_at_one_k_point_ev": 1.799}, "mean_of_all_stacks": {"electron_barrier_ev": 1.153, "hole_barrier_ev": 2.168, "percent_with_a_gap": 100.0}, "partly_crystallised": false, "strongest_bragg_peak_of_the_cations": 0.264, "mean_atom_of_the_channel_faces": {"bonds_to_insulator_anions": 2.5, "bonds_to_insulator_cations": 0.25, "bonds_along_the_face": 0.0, "share_with_under_four_bonds": 0.0}, "largest_force_left_ev_angstrom": 0.093, "quench_ps": 13.8, "structure_from_learned_potential": {"lattice_angstrom": [[11.81, 0.0, 0.0], [0.0, 11.81, 0.0], [0.0, 0.0, 31.529]], "sites_fractional": [["In", 0.0197, 0.9996, 0.4638], ["In", 0.2371, 0.2363, 0.4692], ["In", 0.0287, 0.5247, 0.4687], ["In", 0.2791, 0.7551, 0.4648], ["In", 0.4838, 0.9898, 0.4794], ["In", 0.7409, 0.2275, 0.4743], ["In", 0.5075, 0.4992, 0.4807], ["In", 0.7714, 0.7676, 0.4557], ["P", 0.1287, 0.3796, 0.4212], ["P", 0.3775, 0.1226, 0.4246], ["P", 0.1398, 0.872, 0.4182], ["P", 0.3895, 0.6136, 0.4226], ["P", 0.6295, 0.3753, 0.4272], ["P", 0.8736, 0.1205, 0.4218], ["P", 0.6154, 0.8828, 0.4237], ["P", 0.8837, 0.6195, 0.419], ["In", 0.9975, 0.2513, 0.3759], ["In", 0.2555, 0.0048, 0.374], ["In", 0.0054, 0.7545, 0.3739], ["In", 0.2535, 0.5029, 0.3745], ["In", 0.5022, 0.2527, 0.3776], ["In", 0.7488, 0.0013, 0.3747], ["In", 0.501, 0.7496, 0.3752], ["In", 0.7483, 0.4953, 0.3754], ["P", 0.125, 0.125, 0.3277], ["P", 0.375, 0.375, 0.3277], ["P", 0.125, 0.625, 0.3277], ["P", 0.375, 0.875, 0.3277], ["P", 0.625, 0.125, 0.3277], ["P", 0.875, 0.375, 0.3277], ["P", 0.625, 0.625, 0.3277], ["P", 0.875, 0.875, 0.3277], ["In", 0.0, 0.0, 0.2809], ["In", 0.25, 0.25, 0.2809], ["In", 0.0, 0.5, 0.2809], ["In", 0.25, 0.75, 0.2809], ["In", 0.5, 0.0, 0.2809], ["In", 0.75, 0.25, 0.2809], ["In", 0.5, 0.5, 0.2809], ["In", 0.75, 0.75, 0.2809], ["P", 0.125, 0.375, 0.2341], ["P", 0.375, 0.125, 0.2341], ["P", 0.125, 0.875, 0.2341], ["P", 0.375, 0.625, 0.2341], ["P", 0.625, 0.375, 0.2341], ["P", 0.875, 0.125, 0.2341], ["P", 0.625, 0.875, 0.2341], ["P", 0.875, 0.625, 0.2341], ["In", 0.0, 0.25, 0.1873], ["In", 0.25, 0.0, 0.1873], ["In", 0.0, 0.75, 0.1873], ["In", 0.25, 0.5, 0.1873], ["In", 0.5, 0.25, 0.1873], ["In", 0.75, 0.0, 0.1873], ["In", 0.5, 0.75, 0.1873], ["In", 0.75, 0.5, 0.1873], ["P", 0.125, 0.125, 0.1405], ["P", 0.375, 0.375, 0.1405], ["P", 0.125, 0.625, 0.1405], ["P", 0.375, 0.875, 0.1405], ["P", 0.625, 0.125, 0.1405], ["P", 0.875, 0.375, 0.1405], ["P", 0.625, 0.625, 0.1405], ["P", 0.875, 0.875, 0.1405], ["In", 0.9928, 0.005, 0.0959], ["In", 0.2511, 0.2515, 0.0925], ["In", 0.0038, 0.4959, 0.0922], ["In", 0.2495, 0.748, 0.0916], ["In", 0.5017, 0.9989, 0.0959], ["In", 0.7513, 0.2489, 0.0916], ["In", 0.4936, 0.5061, 0.0932], ["In", 0.7525, 0.7464, 0.0935], ["P", 0.1367, 0.384, 0.0444], ["P", 0.3808, 0.1186, 0.0484], ["P", 0.1107, 0.8767, 0.0495], ["P", 0.3755, 0.6277, 0.0417], ["P", 0.6136, 0.3745, 0.0466], ["P", 0.8706, 0.1147, 0.0441], ["P", 0.6243, 0.876, 0.0505], ["P", 0.8711, 0.6157, 0.0448], ["In", 0.0314, 0.2208, 0.0096], ["In", 0.2462, 0.9965, 0.0064], ["In", 0.977, 0.7652, 0.0021], ["In", 0.2855, 0.4841, 0.9862], ["In", 0.4774, 0.264, 0.9993], ["In", 0.7365, 0.9799, 0.9929], ["In", 0.5086, 0.7586, 0.9961], ["In", 0.7233, 0.5062, 0.9988], ["O", 0.8523, 0.9345, 0.5763], ["O", 0.196, 0.4012, 0.9248], ["O", 0.9753, 0.6916, 0.6991], ["Ti", 0.4694, 0.5757, 0.9153], ["O", 0.9855, 0.7126, 0.7769], ["O", 0.955, 0.9132, 0.6998], ["O", 0.0232, 0.0286, 0.9089], ["O", 0.0448, 0.946, 0.6263], ["Ti", 0.3423, 0.8692, 0.56], ["O", 0.2865, 0.5362, 0.6703], ["O", 0.2304, 0.4067, 0.8321], ["O", 0.2913, 0.6599, 0.799], ["O", 0.0017, 0.7174, 0.5534], ["O", 0.0613, 0.1323, 0.5772], ["Ti", 0.6451, 0.6708, 0.7503], ["O", 0.5861, 0.7238, 0.5905], ["Ti", 0.8605, 0.052, 0.7919], ["Ti", 0.0046, 0.4793, 0.576], ["O", 0.5015, 0.6085, 0.8048], ["Mg", 0.1156, 0.7218, 0.8189], ["O", 0.779, 0.3771, 0.9546], ["O", 0.5617, 0.2197, 0.9449], ["Ti", 0.8929, 0.3931, 0.8286], ["Ti", 0.7082, 0.1607, 0.7356], ["Ti", 0.8373, 0.3777, 0.6837], ["O", 0.4527, 0.8104, 0.8478], ["O", 0.3176, 0.3098, 0.9792], ["O", 0.709, 0.6125, 0.6521], ["Ti", 0.9121, 0.8356, 0.5367], ["O", 0.9291, 0.5435, 0.6204], ["O", 0.3852, 0.8218, 0.6161], ["O", 0.5792, 0.3719, 0.5232], ["O", 0.7158, 0.9429, 0.6503], ["O", 0.6135, 0.8705, 0.9554], ["Ti", 0.5351, 0.85, 0.896], ["Ti", 0.7198, 0.2356, 0.9266], ["O", 0.3698, 0.9298, 0.7809], ["Ti", 0.1003, 0.9717, 0.6831], ["O", 0.8489, 0.9051, 0.7816], ["O", 0.5488, 0.8194, 0.6815], ["Ti", 0.9015, 0.8099, 0.7387], ["O", 0.8538, 0.1046, 0.7382], ["Ti", 0.2366, 0.7632, 0.9365], ["O", 0.9879, 0.5213, 0.9506], ["O", 0.5109, 0.0044, 0.8969], ["O", 0.5858, 0.1428, 0.5015], ["O", 0.2176, 0.1235, 0.8186], ["O", 0.6129, 0.0201, 0.7402], ["O", 0.1186, 0.6045, 0.8681], ["O", 0.6725, 0.7958, 0.8844], ["O", 0.2762, 0.0088, 0.5704], ["Ti", 0.0073, 0.1957, 0.6321], ["O", 0.7616, 0.7669, 0.5243], ["O", 0.8478, 0.6676, 0.915], ["O", 0.3018, 0.3593, 0.6027], ["Ti", 0.6111, 0.2552, 0.8165], ["O", 0.9427, 0.4789, 0.7872], ["O", 0.7305, 0.1456, 0.8004], ["O", 0.8894, 0.107, 0.638], ["O", 0.6444, 0.1458, 0.6764], ["Ti", 0.9938, 0.6329, 0.9077], ["O", 0.3232, 0.7094, 0.542], ["O", 0.1392, 0.564, 0.7402], ["O", 0.8379, 0.8427, 0.971], ["Ti", 0.9905, 0.1596, 0.8819], ["Ti", 0.2119, 0.1921, 0.7178], ["O", 0.3026, 0.8459, 0.9781], ["O", 0.9695, 0.0543, 0.835], ["O", 0.0017, 0.3275, 0.5887], ["Ti", 0.1245, 0.9764, 0.5756], ["Ti", 0.6095, 0.769, 0.5389], ["O", 0.9954, 0.2732, 0.825], ["O", 0.7625, 0.109, 0.9494], ["O", 0.9, 0.8703, 0.4781], ["Mg", 0.4499, 0.6149, 0.5708], ["O", 0.8491, 0.7769, 0.6348], ["Ti", 0.5892, 0.9729, 0.6857], ["Ti", 0.1547, 0.2691, 0.8173], ["O", 0.0814, 0.7256, 0.9495], ["O", 0.9468, 0.4877, 0.5246], ["O", 0.8784, 0.2325, 0.5169], ["Ti", 0.2245, 0.2382, 0.9348], ["Ti", 0.8679, 0.9444, 0.6325], ["Ti", 0.159, 0.6822, 0.5488], ["O", 0.226, 0.8932, 0.6811], ["O", 0.3258, 0.1262, 0.7445], ["O", 0.3477, 0.1816, 0.9094], ["O", 0.1438, 0.3455, 0.5207], ["O", 0.8732, 0.513, 0.7058], ["O", 0.1576, 0.5345, 0.5718], ["Ti", 0.0713, 0.9189, 0.868], ["Ti", 0.2238, 0.4965, 0.8828], ["Ti", 0.924, 0.3922, 0.929], ["O", 0.6391, 0.2238, 0.8753], ["Ti", 0.4203, 0.7832, 0.7934], ["O", 0.3304, 0.9007, 0.4961], ["O", 0.9333, 0.4743, 0.8764], ["Mg", 0.5117, 0.3896, 0.742], ["Ti", 0.8715, 0.6412, 0.6589], ["Ti", 0.9909, 0.5802, 0.7443], ["Ti", 0.5115, 0.2468, 0.5364], ["Ti", 0.2723, 0.3988, 0.549], ["O", 0.0952, 0.1471, 0.4907], ["Ti", 0.3841, 0.85, 0.6716], ["O", 0.7321, 0.3857, 0.8252], ["O", 0.4828, 0.5234, 0.625], ["O", 0.5839, 0.5426, 0.7188], ["O", 0.7592, 0.3086, 0.7246], ["O", 0.2779, 0.6056, 0.9328], ["Ti", 0.2853, 0.5948, 0.723], ["Ti", 0.3522, 0.4053, 0.6535], ["Ti", 0.6008, 0.5093, 0.6601], ["O", 0.3578, 0.2698, 0.5218], ["Ti", 0.0213, 0.2344, 0.5342], ["O", 0.167, 0.1324, 0.975], ["Ti", 0.5999, 0.2618, 0.6444], ["O", 0.706, 0.3818, 0.6444], ["O", 0.1233, 0.1313, 0.6669], ["O", 0.7153, 0.607, 0.7953], ["O", 0.133, 0.2217, 0.8826], ["O", 0.3532, 0.7312, 0.7182], ["Ti", 0.4926, 0.1503, 0.8906], ["O", 0.146, 0.8935, 0.8135], ["O", 0.0413, 0.9402, 0.5289], ["O", 0.4864, 0.1612, 0.8298], ["O", 0.5421, 0.2249, 0.5945], ["O", 0.3667, 0.4783, 0.7512], ["O", 0.0112, 0.278, 0.9481], ["O", 0.86, 0.259, 0.8909], ["O", 0.2059, 0.8605, 0.8953], ["O", 0.5233, 0.3994, 0.8096], ["O", 0.2829, 0.3025, 0.6858], ["O", 0.152, 0.2788, 0.7603], ["O", 0.4645, 0.4887, 0.9595], ["Mg", 0.6713, 0.7763, 0.6399], ["O", 0.1456, 0.6509, 0.4911], ["O", 0.4403, 0.9976, 0.6751], ["O", 0.5683, 0.234, 0.7583], ["Ti", 0.7353, 0.7565, 0.9364], ["O", 0.5149, 0.8964, 0.5374], ["O", 0.6011, 0.5447, 0.8841], ["Ti", 0.3741, 0.5265, 0.8077], ["O", 0.4557, 0.7336, 0.9288], ["O", 0.5504, 0.6469, 0.5126], ["Ti", 0.2257, 0.0057, 0.7831], ["O", 0.9642, 0.3068, 0.6715], ["O", 0.1841, 0.8245, 0.5751], ["O", 0.654, 0.6492, 0.9693], ["O", 0.1281, 0.0398, 0.7393], ["Mg", 0.4703, 0.0801, 0.7701], ["O", 0.0026, 0.7887, 0.8695], ["O", 0.7663, 0.7402, 0.7237], ["O", 0.5044, 0.3556, 0.677], ["O", 0.3787, 0.5203, 0.8698], ["O", 0.558, 0.7875, 0.7679], ["Ti", 0.6276, 0.514, 0.8289], ["O", 0.3766, 0.4949, 0.5303]]}, "structure_after_r2scan": {"lattice_angstrom": [[11.81, 0.0, 0.0], [0.0, 11.81, 0.0], [0.0, 0.0, 31.529]], "sites_fractional": [["In", 0.0155, 0.9993, 0.4636], ["In", 0.2371, 0.2336, 0.4685], ["In", 0.0286, 0.522, 0.469], ["In", 0.2723, 0.7538, 0.4624], ["In", 0.4837, 0.9854, 0.4795], ["In", 0.7379, 0.226, 0.4744], ["In", 0.5059, 0.4961, 0.4798], ["In", 0.7691, 0.7644, 0.456], ["P", 0.1289, 0.3777, 0.4211], ["P", 0.3781, 0.1187, 0.4249], ["P", 0.1353, 0.8724, 0.4175], ["P", 0.3881, 0.6121, 0.4224], ["P", 0.6286, 0.3736, 0.4272], ["P", 0.8704, 0.1202, 0.4219], ["P", 0.6148, 0.8806, 0.4236], ["P", 0.8821, 0.6162, 0.4196], ["In", 0.9964, 0.25, 0.3762], ["In", 0.2547, 0.0037, 0.374], ["In", 0.0022, 0.7516, 0.374], ["In", 0.2525, 0.5018, 0.3744], ["In", 0.501, 0.2508, 0.3778], ["In", 0.7473, 0.9995, 0.3748], ["In", 0.4997, 0.7481, 0.3751], ["In", 0.7468, 0.4937, 0.3753], ["P", 0.125, 0.125, 0.3277], ["P", 0.375, 0.375, 0.3277], ["P", 0.125, 0.625, 0.3277], ["P", 0.375, 0.875, 0.3277], ["P", 0.625, 0.125, 0.3277], ["P", 0.875, 0.375, 0.3277], ["P", 0.625, 0.625, 0.3277], ["P", 0.875, 0.875, 0.3277], ["In", 0.0, 0.0, 0.2809], ["In", 0.25, 0.25, 0.2809], ["In", 0.0, 0.5, 0.2809], ["In", 0.25, 0.75, 0.2809], ["In", 0.5, 0.0, 0.2809], ["In", 0.75, 0.25, 0.2809], ["In", 0.5, 0.5, 0.2809], ["In", 0.75, 0.75, 0.2809], ["P", 0.125, 0.375, 0.2341], ["P", 0.375, 0.125, 0.2341], ["P", 0.125, 0.875, 0.2341], ["P", 0.375, 0.625, 0.2341], ["P", 0.625, 0.375, 0.2341], ["P", 0.875, 0.125, 0.2341], ["P", 0.625, 0.875, 0.2341], ["P", 0.875, 0.625, 0.2341], ["In", 0.0, 0.25, 0.1873], ["In", 0.25, 0.0, 0.1873], ["In", 0.0, 0.75, 0.1873], ["In", 0.25, 0.5, 0.1873], ["In", 0.5, 0.25, 0.1873], ["In", 0.75, 0.0, 0.1873], ["In", 0.5, 0.75, 0.1873], ["In", 0.75, 0.5, 0.1873], ["P", 0.125, 0.125, 0.1405], ["P", 0.375, 0.375, 0.1405], ["P", 0.125, 0.625, 0.1405], ["P", 0.375, 0.875, 0.1405], ["P", 0.625, 0.125, 0.1405], ["P", 0.875, 0.375, 0.1405], ["P", 0.625, 0.625, 0.1405], ["P", 0.875, 0.875, 0.1405], ["In", 0.9917, 0.0063, 0.0957], ["In", 0.2497, 0.2536, 0.0922], ["In", 0.0043, 0.4957, 0.0923], ["In", 0.2494, 0.749, 0.0917], ["In", 0.5008, 0.9996, 0.0959], ["In", 0.751, 0.2497, 0.0921], ["In", 0.4925, 0.5071, 0.0929], ["In", 0.7524, 0.7474, 0.0937], ["P", 0.1378, 0.3875, 0.0429], ["P", 0.3808, 0.1207, 0.0477], ["P", 0.1117, 0.879, 0.0493], ["P", 0.3761, 0.6312, 0.0408], ["P", 0.615, 0.3762, 0.0464], ["P", 0.8715, 0.1189, 0.0433], ["P", 0.6268, 0.88, 0.0503], ["P", 0.8723, 0.6175, 0.045], ["In", 0.0327, 0.2247, 0.008], ["In", 0.2445, 0.0003, 0.0057], ["In", 0.9776, 0.7673, 0.0025], ["In", 0.2885, 0.4905, 0.9849], ["In", 0.479, 0.2656, 0.9993], ["In", 0.7401, 0.9872, 0.9931], ["In", 0.5156, 0.7591, 0.9966], ["In", 0.7241, 0.5109, 0.9995], ["O", 0.8517, 0.9326, 0.5758], ["O", 0.1973, 0.4075, 0.9245], ["O", 0.973, 0.6924, 0.6991], ["Ti", 0.4676, 0.5836, 0.9136], ["O", 0.9844, 0.7145, 0.7767], ["O", 0.9523, 0.9135, 0.6996], ["O", 0.0202, 0.036, 0.9093], ["O", 0.043, 0.9465, 0.6265], ["Ti", 0.3386, 0.8663, 0.5592], ["O", 0.2803, 0.5307, 0.6671], ["O", 0.2287, 0.4134, 0.831], ["O", 0.2883, 0.6663, 0.7983], ["O", 0.0008, 0.7145, 0.552], ["O", 0.059, 0.1301, 0.5768], ["Ti", 0.6394, 0.6753, 0.7484], ["O", 0.5841, 0.7195, 0.5904], ["Ti", 0.8574, 0.0531, 0.7931], ["Ti", 0.0025, 0.4764, 0.5762], ["O", 0.496, 0.6123, 0.8026], ["Mg", 0.1115, 0.7295, 0.8196], ["O", 0.7746, 0.3822, 0.9539], ["O", 0.5603, 0.2257, 0.9436], ["Ti", 0.8899, 0.3956, 0.8295], ["Ti", 0.7089, 0.1614, 0.7355], ["Ti", 0.8367, 0.3796, 0.6827], ["O", 0.4547, 0.8099, 0.8498], ["O", 0.3215, 0.3157, 0.9779], ["O", 0.7076, 0.6126, 0.6522], ["Ti", 0.9114, 0.8326, 0.5361], ["O", 0.9252, 0.5389, 0.621], ["O", 0.3853, 0.8246, 0.6154], ["O", 0.5782, 0.3694, 0.5229], ["O", 0.7149, 0.9411, 0.6497], ["O", 0.6176, 0.8779, 0.9548], ["Ti", 0.5414, 0.8562, 0.8971], ["Ti", 0.7169, 0.2411, 0.9257], ["O", 0.3681, 0.9308, 0.7821], ["Ti", 0.0994, 0.9726, 0.6834], ["O", 0.8473, 0.9062, 0.7818], ["O", 0.5481, 0.8179, 0.6813], ["Ti", 0.8989, 0.8112, 0.7386], ["O", 0.8554, 0.1064, 0.7395], ["Ti", 0.2298, 0.7691, 0.9351], ["O", 0.9853, 0.5231, 0.9507], ["O", 0.5161, 0.0108, 0.8956], ["O", 0.5847, 0.1415, 0.5015], ["O", 0.2164, 0.1287, 0.8185], ["O", 0.6128, 0.0207, 0.7402], ["O", 0.1174, 0.6108, 0.8679], ["O", 0.6781, 0.8049, 0.8842], ["O", 0.2735, 0.008, 0.5684], ["Ti", 0.0056, 0.1935, 0.6315], ["O", 0.7601, 0.7647, 0.5242], ["O", 0.8479, 0.6738, 0.9146], ["O", 0.3036, 0.3531, 0.6016], ["Ti", 0.6097, 0.2603, 0.8153], ["O", 0.9401, 0.4809, 0.788], ["O", 0.7275, 0.1468, 0.8002], ["O", 0.8862, 0.1066, 0.6371], ["O", 0.6459, 0.1441, 0.6764], ["Ti", 0.9908, 0.6327, 0.9077], ["O", 0.3217, 0.7043, 0.5441], ["O", 0.1359, 0.5633, 0.7387], ["O", 0.8421, 0.8499, 0.9711], ["Ti", 0.9903, 0.1684, 0.8835], ["Ti", 0.2111, 0.1929, 0.7178], ["O", 0.2974, 0.8522, 0.9751], ["O", 0.9673, 0.0606, 0.8355], ["O", 0.0015, 0.3246, 0.5879], ["Ti", 0.123, 0.9747, 0.5752], ["Ti", 0.6078, 0.7657, 0.5389], ["O", 0.9958, 0.2782, 0.8251], ["O", 0.7625, 0.115, 0.9478], ["O", 0.8992, 0.8665, 0.4776], ["Mg", 0.4498, 0.6102, 0.57], ["O", 0.8488, 0.7754, 0.6341], ["Ti", 0.5892, 0.9722, 0.686], ["Ti", 0.1536, 0.2741, 0.8169], ["O", 0.0779, 0.728, 0.9489], ["O", 0.9459, 0.4829, 0.5247], ["O", 0.8773, 0.23, 0.5162], ["Ti", 0.2287, 0.2442, 0.9344], ["Ti", 0.867, 0.9433, 0.6318], ["Ti", 0.1595, 0.6781, 0.5489], ["O", 0.2258, 0.8967, 0.68], ["O", 0.3253, 0.1266, 0.7444], ["O", 0.3483, 0.1857, 0.908], ["O", 0.1435, 0.3426, 0.5199], ["O", 0.8714, 0.5137, 0.7063], ["O", 0.155, 0.5299, 0.5716], ["Ti", 0.0662, 0.9266, 0.8672], ["Ti", 0.224, 0.5031, 0.8822], ["Ti", 0.9184, 0.396, 0.9285], ["O", 0.638, 0.2297, 0.874], ["Ti", 0.421, 0.7843, 0.7961], ["O", 0.33, 0.8932, 0.4959], ["O", 0.9306, 0.481, 0.8762], ["Mg", 0.5083, 0.391, 0.7411], ["Ti", 0.87, 0.6408, 0.6588], ["Ti", 0.9883, 0.5816, 0.7445], ["Ti", 0.5112, 0.245, 0.5366], ["Ti", 0.2715, 0.3949, 0.5483], ["O", 0.0933, 0.1465, 0.4897], ["Ti", 0.3844, 0.8503, 0.6707], ["O", 0.7296, 0.3906, 0.8239], ["O", 0.4806, 0.5191, 0.6242], ["O", 0.5806, 0.5433, 0.7176], ["O", 0.7591, 0.3082, 0.7231], ["O", 0.281, 0.6134, 0.9304], ["Ti", 0.2806, 0.5926, 0.7191], ["Ti", 0.3529, 0.4021, 0.652], ["Ti", 0.5995, 0.5086, 0.6594], ["O", 0.3586, 0.2672, 0.5209], ["Ti", 0.0201, 0.2325, 0.5333], ["O", 0.1691, 0.1385, 0.9737], ["Ti", 0.6011, 0.2609, 0.6449], ["O", 0.7056, 0.3826, 0.6433], ["O", 0.1211, 0.1321, 0.667], ["O", 0.7102, 0.6107, 0.7927], ["O", 0.1332, 0.2286, 0.8828], ["O", 0.3489, 0.7269, 0.7131], ["Ti", 0.4936, 0.1559, 0.8893], ["O", 0.1411, 0.8998, 0.8128], ["O", 0.0401, 0.9379, 0.5282], ["O", 0.4853, 0.1659, 0.8286], ["O", 0.5423, 0.2247, 0.5952], ["O", 0.3634, 0.4815, 0.7493], ["O", 0.0032, 0.2775, 0.9459], ["O", 0.856, 0.2695, 0.8886], ["O", 0.2014, 0.8662, 0.8937], ["O", 0.5219, 0.4032, 0.8076], ["O", 0.2847, 0.2997, 0.6854], ["O", 0.1508, 0.2813, 0.7597], ["O", 0.4668, 0.4967, 0.9578], ["Mg", 0.6697, 0.7757, 0.6396], ["O", 0.1469, 0.6462, 0.4913], ["O", 0.441, 0.998, 0.6754], ["O", 0.5687, 0.2364, 0.7572], ["Ti", 0.7392, 0.7658, 0.9372], ["O", 0.5139, 0.8932, 0.5373], ["O", 0.5993, 0.5532, 0.882], ["Ti", 0.3664, 0.5317, 0.8058], ["O", 0.4654, 0.7382, 0.9298], ["O", 0.549, 0.644, 0.5122], ["Ti", 0.2256, 0.0095, 0.7834], ["O", 0.9624, 0.3076, 0.6699], ["O", 0.1814, 0.823, 0.5745], ["O", 0.662, 0.658, 0.9711], ["O", 0.1277, 0.0403, 0.7392], ["Mg", 0.4703, 0.0814, 0.7701], ["O", 0.9984, 0.7967, 0.8682], ["O", 0.7635, 0.7437, 0.7225], ["O", 0.5041, 0.3545, 0.6765], ["O", 0.3776, 0.5254, 0.8678], ["O", 0.5546, 0.7921, 0.7675], ["Ti", 0.6236, 0.5189, 0.8271], ["O", 0.3752, 0.4912, 0.5293]]}, "definitions": "The barrier for holes is the channel's valence edge less the insulator's, and that for electrons is the insulator's conduction edge less the channel's. By our own rule, the glass's valence edge passes over one filled level for every 20 anions, which in oxides usually puts it 0.2 to 0.7 eV under the highest, and with nitrogen can put it further. Its conduction edge passes over up to as many empty levels that are spread over fewer than ten atoms.", "run_times": ["r²SCAN and HSE06 on the channel's crystal in our DFT code (8 atoms): 28 s on 16 vCPUs (AMD EPYC).", "melt, quench and vibrations of the glass with PET-MAD, 6 runs (107 atoms): 1,479 to 1,655 s each on 4 vCPUs (Intel Xeon).", "r²SCAN relaxation of the glass in our DFT code, 6 runs (107 atoms): 259 to 1,138 s each on 16 vCPUs (Intel Xeon).", "levels of the glass in our DFT code, once with HSE06 and twice with dielectric-dependent PBE0, 6 runs (107 atoms): 349 to 669 s each on 16 vCPUs (AMD EPYC, Intel Xeon).", "melt and quench of the insulator on the channel with PET-MAD, 10 runs (245 atoms): 713 to 1,335 s each on 16 vCPUs (AMD EPYC, Intel Xeon).", "r²SCAN relaxation of the stack in our DFT code, 10 runs (245 atoms): 206 to 483 s each on 16 vCPUs (AMD EPYC, Intel Xeon)."]}